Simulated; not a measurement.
{"formula": "AgCuSe2", "space_group": "C2/m", "property": "plasma frequency and Fermi velocity", "method": {"name": "r²SCAN", "program": "The DFT code and BoltzTraP2 26.3.1", "known_error": "In our tests on 28 metals, its plasma frequencies missed the measured ones by 13% in the median and were mostly too high, most of all in the magnets Fe and FeSn, at 1.7 and 2.6 times the measured."}, "notes": ["BoltzTraP2 interpolated the bands from 746 irreducible k-points. The sums over the Fermi surface are at 300 K, without spin–orbit coupling. The plasma frequency is Drude's, unscreened. All electrons are taken to have one mean free path λ, which isn't calculated. Correlations that make electrons heavier are left out."], "structure": {"cell": {"a": 7.75, "b": 3.564, "c": 6.48, "beta": 112.4}, "sites": [["Ag", "2a", 0, 0, 0], ["Cu", "2d", 0, 0.5, 0.5], ["Se", "4i", 0.1676, 0, 0.7278]], "relaxed_in": "r²SCAN", "starting_structure": "a calculated one from the Alexandria database"}, "values": {"plasma_frequency_eV": 2.85, "rms_fermi_velocity_1e5_m_per_s": 5.29, "resistivity_times_mean_free_path_1e-16_ohm_m2": 34.7, "lowest_plasma_frequency_eV": 1.48, "highest_plasma_frequency_eV": 3.4, "resistivity_times_mean_free_path_along_best_axis_1e-16_ohm_m2": 25.7, "resistivity_times_mean_free_path_along_worst_axis_1e-16_ohm_m2": 93.6}, "ground_state": {"method": "r²SCAN", "program": "dft", "energy_above_hull_meV_per_atom": 12, "magnetic_order": "none"}, "notes_on_the_results": {"notes": ["The plasma frequency is 3.40 eV along b, 3.26 at 20° from [101] and 1.48 at 9° from [10−1], with a root mean square of 2.85. On their own k-mesh, these sums have 0.23 states per eV and atom at the Fermi level.", "The resistivity times λ is 25.7 × 10⁻¹⁶ Ω m² along b, 27.1 at 17° from [101] and 93.6 at 6° from [10−1], with a harmonic mean of 34.7."]}, "run_times": {"this_property": ["r²SCAN single point with band energies, 2 runs (4 atoms, 576 k-points): 18 s (bands at 320 k-points) and 22 s (bands at 238 k-points) on 4 vCPUs (AMD EPYC).", "r²SCAN single point with band energies (4 atoms, 576 k-points, bands at 746 k-points): 9 s on 16 vCPUs (AMD EPYC).", "BoltzTraP2, band interpolation and Boltzmann transport, 2 runs (4 atoms, 3 bands): 4 s (238 irreducible k-points) and 5 s (746 irreducible k-points) on 4 vCPUs (Intel Xeon).", "Together these used 5.7 vCPU-minutes."]}}